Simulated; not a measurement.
{"formula": "Ca2Pt3CuSn4", "space_group": "P-4m2", "property": "electric field gradients and quadrupole couplings", "method": {"name": "r²SCAN", "program": "dft", "known_error": "These runs use's own PAW data, which differ from the ground state's."}, "notes": ["The gradients are for atoms at rest. Vzz is the tensor's principal value of largest size. A coupling is the size of eQVzz/h, for the isotope's tabulated quadrupole moment Q (Stone, IAEA, INDC(NDS)-0833, 2021). A site's number counts its element's sites in the structure's order.", "Spin–orbit coupling is left out, which can move the gradients at and beside Pt and Sn. In our tests it moved some heavy elements' by next to nothing, and Bi's in Bi₂Se₃ by over half."], "caution": "Some of these results are doubtful; see the notes after them.", "values": {"sites": {"Ca": {"Vzz_1e21_V_per_m2": 0.85, "asymmetry": 0.47, "isotope": "43Ca", "quadrupole_coupling_size_MHz": 0.835, "highest_NQR_line_MHz": 0.175}, "Pt1": {"Vzz_1e21_V_per_m2": 3.68, "asymmetry": 0.0, "Vzz_axis": "along c"}, "Pt2": {"Vzz_1e21_V_per_m2": -4.18, "asymmetry": 0.35, "Vzz_axis": "along c (towards a neighbouring Sn)"}, "Cu": {"Vzz_1e21_V_per_m2": 0.71, "asymmetry": 0.0, "isotope": "63Cu", "quadrupole_coupling_size_MHz": 3.78, "highest_NQR_line_MHz": 1.89}, "Sn1": {"Vzz_1e21_V_per_m2": -8.22, "asymmetry": 0.0}, "Sn2": {"Vzz_1e21_V_per_m2": -8.42, "asymmetry": 0.0}, "Sn3": {"Vzz_1e21_V_per_m2": 3.3, "asymmetry": 0.34}}}, "structure": {"cell": {"a": 4.522, "c": 10.795}, "sites": [["Ca", "2g", 0, 0.5, 0.2398], ["Pt", "1a", 0, 0, 0], ["Pt", "2g", 0, 0.5, 0.6324], ["Cu", "1b", 0.5, 0.5, 0], ["Sn", "1c", 0.5, 0.5, 0.5], ["Sn", "1d", 0, 0, 0.5], ["Sn", "2g", 0, 0.5, 0.8744]], "relaxed_in": "r²SCAN", "starting_structure": "a calculated one from the Alexandria database"}, "ground_state": {"method": "r²SCAN", "program": "dft", "energy_above_hull_meV_per_atom": 64, "magnetic_order": "none"}, "notes_on_the_results": {"notes": ["By Löwdin's projections in the DFT code, Pt1's d orbitals hold 9.14 electrons, and dxy + dx²−y² − (dxz + dyz)/2 − dz² is −0.01, with z along the axis of Vzz; Pt2's d orbitals hold 9.11 electrons, and dxy + dx²−y² − (dxz + dyz)/2 − dz² is −0.04, with z along the axis of Vzz. These counts move charge from anions to cations, so they compare only between sites with like neighbours, and to about 0.03 electron. A positive imbalance makes Vzz more positive, but uneven p orbitals, which aren't counted, often outweigh it.", "The gradient at Pt1 and Pt2 is what is left of large parts that cancel.", "At Ca, Cu, Sn1, Sn2 and Sn3, a coarser mesh of k-points may change the gradient by up to a quarter, or by 0.04 × 10²¹ V/m² where it is small.", "We haven't compared a gradient at Pt1 and Pt2 with measurement, so the known error doesn't cover it."]}, "run_times": {"this_property": ["r²SCAN single point with electric field gradients (10 atoms, 1,800 k-points): 2.5 min on 4 vCPUs (Intel Xeon).", "r²SCAN single point with electric field gradients on a coarser k-mesh as a check (10 atoms, 784 k-points): 69 s on 4 vCPUs (Intel Xeon).", "r²SCAN single point (10 atoms, 384 k-points): 44 s on 4 vCPUs (AMD EPYC).", "Together these used 18 vCPU-minutes."]}}